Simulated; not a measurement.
{"material": "amorphous SiO₂/largely crystalline HfO₂ with an oxide layer of 50% La and 50% Lu, at 10.9×10¹⁴ cations/cm²", "family": "thinner and thicker dipole layers between amorphous silica and largely crystalline hafnia", "design": {"dopant": "La", "codopant": "Lu", "share": 50, "cations": 12}, "added_cations_1e14_per_cm2": {"La": 5.44, "Lu": 5.44}, "method": "Learned potentials made this structure. NEP89 quenched the two films, and PET-MAD relaxed them, and then, with every mass set to 25 u, melted the middle of the stack at 5000 K, held it at 3200 K for 4.5 ps, cooled it to 1400 K in 9 ps and then to 100 K, and relaxed it. r²SCAN at 500 eV (PAW, Γ point, dipole correction) then relaxed it for up to 12 steps, towards 0.12 eV/Å. Atoms tagged 0 stayed where the potentials put them, and those tagged 2 moved as one body. The undoped stacks' and crystalline oxides' values were calculated beforehand in the DFT code, with the same PAW files. A threshold shift is the vacuum step of a blank, which is the same stack with a layer of HfO₂, less this stack's. The blank's layer has as many cations as this one. What HSE06 adds to the blank is taken from a blank with eight. No cell was tested for whether bonds still join the silica to the hafnia.", "check_against_measurements": "At this dose the method failed its check. With La, Al and Y, mean shifts from the blank were 0.37 V off, where predicting no shift gives 0.29, though the three came out in the measured order. From the stack with no layer, which wasn't the check's zero, they were 0.20 V off. The measured values were interpolated or scaled from other doses, and the other elements and quantities are unchecked at this one. Measured with La alone, in other stacks: −55 mV for each 10¹⁴/cm² (Suarez-Segovia et al., IEEE Electron Device Letters), and −0.35 V from a cap of unknown dose (Sato et al., VLSI Symposium 2008). No measured shift was compared for Lu.", "limits": "There is no silicon channel, gate metal or fixed charge, and the layer was put at the interface by hand. The potentials have no explicit long-range electrostatics. PET-MAD's energies favour large dipoles more than r²SCAN's do, so it probably exaggerates differences between layers. The slab's free faces can set its gap. The melt's height is fixed by an assumed volume for each oxide, which the added thickness mostly repeats.", "note": "This is one small glass. Its step scatters from glass to glass by 0.6 to 1.2 V, depending on the layer, so only the mean of many is a prediction. A state's shares are as the DFT code divides it among the atoms, and another division would give other shares.", "zero_of_the_shifts": "The blank only adds HfO₂ to HfO₂, which should shift nothing, yet its vacuum step lies 0.41 ± 0.05 V from that of the stack with no layer, for an unknown cause. So the zero of these shifts is unsure by about that much, and those from the blank were mostly more negative than the measured ones.", "threshold_shift_of_all_cells_V": {"mean": -0.626, "standard_error": 0.07, "cells": 127, "mean_from_the_stack_with_no_layer": -0.213}, "r2SCAN": {"vacuum_step_hafnia_less_silica_eV": -1.338, "slab_gap_eV": 4.144, "highest_filled_state_shares": {"O": 0.91, "Si": 0.0, "Hf": 0.03, "Lu": 0.04, "La": 0.01}, "lowest_empty_state_shares": {"O": 0.32, "Si": 0.0, "Hf": 0.18, "Lu": 0.01, "La": 0.48}, "threshold_shift_V": -0.984, "largest_force_left_eV_per_angstrom": 0.091, "dopants": {"La": {"effective_coordination_number": 5.01, "oxygen_bond_angstrom": 2.421, "share_of_its_oxygens_on_Si": 0.42, "share_of_its_oxygens_on_Hf": 0.42}, "Lu": {"effective_coordination_number": 5.38, "oxygen_bond_angstrom": 2.213, "share_of_its_oxygens_on_Si": 0.6, "share_of_its_oxygens_on_Hf": 0.24}}, "Si_O_Si_bridges": 38, "oxygens_on_one_Si": 20, "O_O_bonds": 0}, "structure_from_the_learned_potentials": {"cell_angstrom": [10.5, 10.5, 31.0], "elements": "O O O O O Si Si O Si Si Si Si O O O O O O Si O O O Si O Si Si O Si Si O O O O O O Si O O O O Si O O O O Si Si Si O O O Si Si Si O O O O O O O Si O O O Si O O Si Si O O Hf Hf O Hf Hf O Hf O O O O O Hf O O O O Hf O O Hf Hf Hf Hf Hf O Hf O O Hf Hf O O O O O O O O Hf O O Hf O Hf O O O O O Hf O O Hf O O O O O Hf O O O O Hf O Hf O O O Hf O O O O O Lu O La O La Lu O La Lu O Lu O O O O O Lu O O La Lu La O O O La", "tags": "111000101010110100111100010011000101110011101011010100111101110001110000212121122211121111122121111122212111222222222221211111122122211121121222111111111111111111111111111111", "positions_angstrom": [[6.884, 0.715, 9.318], [1.365, 7.069, 10.766], [4.497, 0.426, 10.385], [3.056, 2.138, 5.531], [9.836, 2.84, 7.824], [6.588, 8.017, 8.78], [0.515, 6.442, 12.07], [6.633, 6.939, 7.576], [2.007, 6.222, 9.538], [5.746, 5.693, 7.088], [8.189, 0.961, 12.006], [9.728, 3.36, 6.269], [8.743, 10.463, 10.827], [4.132, 8.253, 14.08], [7.892, 8.933, 8.626], [0.493, 1.632, 9.958], [4.562, 0.267, 6.698], [6.863, 2.815, 7.764], [5.466, 7.843, 11.568], [6.55, 1.165, 11.899], [0.683, 1.194, 12.754], [6.442, 7.51, 10.289], [1.737, 2.535, 6.364], [1.404, 1.349, 7.441], [3.181, 6.99, 6.944], [2.474, 4.186, 11.611], [0.522, 5.616, 8.773], [4.098, 9.515, 7.565], [0.42, 3.028, 18.565], [4.01, 8.39, 10.976], [2.936, 9.624, 8.716], [5.341, 8.984, 8.454], [10.031, 4.957, 6.394], [2.12, 10.365, 11.086], [1.696, 6.51, 6.542], [1.351, 1.291, 11.292], [2.772, 4.93, 10.187], [3.697, 4.357, 12.646], [3.284, 7.019, 8.578], [5.412, 4.876, 8.45], [2.356, 10.082, 16.58], [2.371, 2.576, 11.447], [5.714, 6.519, 12.449], [1.871, 3.975, 7.133], [3.824, 3.044, 14.968], [6.883, 3.196, 6.169], [4.17, 4.436, 14.196], [5.025, 9.572, 13.794], [3.531, 8.483, 6.442], [6.037, 9.804, 15.064], [0.426, 2.668, 5.409], [3.39, 9.752, 10.294], [5.512, 3.273, 8.564], [0.095, 1.511, 8.396], [9.56, 5.76, 18.134], [7.298, 3.981, 19.66], [1.142, 4.897, 12.228], [9.426, 6.335, 11.869], [6.562, 4.777, 6.039], [1.565, 9.842, 15.131], [5.974, 1.318, 17.622], [8.268, 10.366, 9.262], [9.449, 0.382, 8.298], [4.343, 6.039, 6.364], [8.344, 2.953, 5.561], [5.849, 1.238, 10.449], [5.572, 2.815, 10.109], [5.964, 9.094, 12.508], [0.892, 5.282, 7.234], [4.426, 1.811, 6.322], [4.299, 2.592, 7.745], [5.72, 2.302, 5.474], [7.353, 1.749, 25.161], [3.82, 8.357, 21.453], [2.1, 0.606, 25.581], [8.876, 5.235, 20.019], [3.852, 1.756, 25.161], [9.033, 8.969, 21.688], [5.26, 0.265, 19.278], [2.097, 5.859, 25.589], [0.349, 3.009, 23.582], [9.1, 8.299, 25.53], [3.298, 0.872, 16.264], [9.194, 4.198, 21.798], [5.673, 5.192, 20.081], [5.604, 0.605, 25.584], [5.684, 9.166, 21.595], [3.607, 4.107, 19.929], [2.116, 1.595, 21.426], [0.43, 8.202, 21.506], [0.511, 1.698, 19.473], [0.347, 5.534, 23.774], [3.847, 7.009, 25.158], [0.06, 7.542, 18.289], [9.1, 9.667, 24.052], [1.913, 0.18, 19.77], [7.511, 8.726, 20.386], [5.446, 4.148, 21.852], [0.351, 2.701, 21.525], [3.583, 9.364, 19.654], [9.097, 5.857, 25.591], [0.349, 1.752, 25.162], [5.601, 9.67, 24.056], [0.418, 7.333, 16.31], [5.599, 5.861, 25.588], [9.467, 1.404, 21.688], [2.179, 6.978, 21.655], [2.128, 6.68, 18.622], [7.352, 0.284, 23.763], [5.599, 3.047, 25.536], [9.101, 3.044, 25.544], [2.099, 9.673, 24.052], [2.096, 8.3, 25.524], [0.349, 8.26, 23.572], [7.35, 7.006, 25.161], [0.349, 0.287, 23.766], [9.099, 4.416, 24.069], [7.359, 3.007, 23.582], [5.596, 8.302, 25.53], [7.295, 6.53, 20.4], [3.85, 8.261, 23.572], [2.084, 9.515, 21.863], [3.754, 2.785, 21.468], [2.056, 4.181, 21.965], [1.383, 10.387, 17.794], [4.221, 7.443, 18.189], [9.532, 2.991, 17.773], [7.354, 8.256, 23.574], [3.849, 5.533, 23.775], [7.802, 7.457, 15.133], [3.853, 0.287, 23.768], [5.6, 4.421, 24.066], [2.102, 3.047, 25.536], [0.4, 4.11, 19.854], [8.019, 2.134, 15.611], [3.48, 1.381, 19.041], [0.348, 7.008, 25.158], [8.659, 2.531, 12.039], [2.06, 5.541, 20.312], [9.098, 0.6, 25.582], [5.191, 1.448, 20.969], [7.352, 5.533, 23.775], [2.097, 4.42, 24.065], [3.852, 3.009, 23.579], [7.343, 0.214, 19.708], [10.477, 6.578, 20.398], [5.852, 8.778, 18.742], [0.651, 9.027, 19.718], [2.32, 7.588, 14.968], [4.226, 0.456, 13.572], [5.929, 1.626, 15.029], [1.583, 3.613, 17.632], [7.431, 2.177, 21.385], [7.185, 8.557, 16.92], [9.023, 4.403, 14.173], [3.798, 3.135, 17.564], [9.562, 2.291, 14.045], [8.708, 10.0, 16.453], [8.232, 1.266, 17.514], [0.841, 7.31, 13.412], [0.819, 2.803, 15.055], [8.632, 8.274, 18.694], [3.514, 5.72, 14.955], [3.107, 8.632, 16.839], [5.768, 6.765, 14.656], [4.363, 6.796, 20.306], [8.562, 0.331, 13.442], [10.313, 4.775, 16.008], [2.326, 1.423, 14.346], [9.517, 8.899, 14.555], [5.422, 7.352, 16.623], [5.807, 4.559, 14.288], [4.939, 5.421, 18.22], [7.797, 4.875, 12.405]]}, "structure_after_r2SCAN": {"cell_angstrom": [10.5, 10.5, 31.0], "elements": "O O O O O Si Si O Si Si Si Si O O O O O O Si O O O Si O Si Si O Si Si O O O O O O Si O O O O Si O O O O Si Si Si O O O Si Si Si O O O O O O O Si O O O Si O O Si Si O O Hf Hf O Hf Hf O Hf O O O O O Hf O O O O Hf O O Hf Hf Hf Hf Hf O Hf O O Hf Hf O O O O O O O O Hf O O Hf O Hf O O O O O Hf O O Hf O O O O O Hf O O O O Hf O Hf O O O Hf O O O O O Lu O La O La Lu O La Lu O Lu O O O O O Lu O O La Lu La O O O La", "tags": "111000101010110100111100010011000101110011101011010100111101110001110000212121122211121111122121111122212111222222222221211111122122211121121222111111111111111111111111111111", "positions_angstrom": [[6.888, 0.719, 9.303], [1.417, 7.064, 10.756], [4.505, 0.426, 10.366], [3.056, 2.138, 5.531], [9.836, 2.84, 7.824], [6.588, 8.017, 8.78], [0.574, 6.425, 12.049], [6.633, 6.939, 7.576], [2.026, 6.21, 9.524], [5.746, 5.693, 7.088], [8.202, 0.95, 11.987], [9.728, 3.36, 6.269], [8.749, 10.448, 10.812], [4.21, 8.249, 14.027], [7.892, 8.933, 8.626], [0.511, 1.645, 9.949], [4.562, 0.267, 6.698], [6.863, 2.815, 7.764], [5.489, 7.832, 11.548], [6.566, 1.151, 11.887], [0.706, 1.185, 12.735], [6.456, 7.488, 10.271], [1.737, 2.535, 6.364], [1.404, 1.349, 7.441], [3.181, 6.99, 6.944], [2.529, 4.173, 11.575], [0.522, 5.616, 8.773], [4.098, 9.515, 7.565], [0.509, 3.031, 18.484], [4.031, 8.386, 10.966], [2.936, 9.624, 8.716], [5.341, 8.984, 8.454], [10.031, 4.957, 6.394], [2.13, 10.356, 11.075], [1.696, 6.51, 6.542], [1.373, 1.286, 11.277], [2.785, 4.895, 10.133], [3.781, 4.356, 12.571], [3.284, 7.019, 8.578], [5.412, 4.876, 8.45], [2.474, 10.102, 16.517], [2.406, 2.561, 11.44], [5.738, 6.504, 12.414], [1.871, 3.975, 7.133], [3.861, 3.057, 14.896], [6.883, 3.196, 6.169], [4.226, 4.446, 14.13], [5.097, 9.569, 13.746], [3.531, 8.483, 6.442], [6.104, 9.785, 15.021], [0.426, 2.668, 5.409], [3.403, 9.746, 10.291], [5.512, 3.273, 8.564], [0.095, 1.511, 8.396], [9.652, 5.764, 18.06], [7.379, 3.976, 19.575], [1.209, 4.89, 12.213], [9.492, 6.333, 11.815], [6.562, 4.777, 6.039], [1.667, 9.867, 15.078], [6.063, 1.322, 17.593], [8.267, 10.361, 9.256], [9.449, 0.382, 8.298], [4.343, 6.039, 6.364], [8.344, 2.953, 5.561], [5.858, 1.234, 10.443], [5.575, 2.811, 10.103], [6.028, 9.086, 12.455], [0.892, 5.282, 7.234], [4.426, 1.811, 6.322], [4.299, 2.592, 7.745], [5.72, 2.302, 5.474], [7.439, 1.717, 25.072], [3.902, 8.35, 21.371], [2.186, 0.574, 25.491], [8.952, 5.226, 19.931], [3.938, 1.724, 25.071], [9.129, 8.955, 21.62], [5.353, 0.258, 19.227], [2.183, 5.827, 25.499], [0.436, 2.977, 23.492], [9.186, 8.267, 25.44], [3.431, 0.882, 16.202], [9.283, 4.182, 21.706], [5.759, 5.191, 20.009], [5.691, 0.574, 25.494], [5.769, 9.141, 21.538], [3.696, 4.11, 19.853], [2.192, 1.592, 21.359], [0.522, 8.194, 21.417], [0.6, 1.701, 19.389], [0.433, 5.503, 23.684], [3.934, 6.977, 25.069], [0.142, 7.542, 18.22], [9.186, 9.635, 23.962], [2.003, 0.182, 19.702], [7.6, 8.706, 20.333], [5.528, 4.129, 21.769], [0.43, 2.691, 21.438], [3.67, 9.367, 19.583], [9.184, 5.825, 25.502], [0.435, 1.72, 25.072], [5.687, 9.638, 23.966], [0.508, 7.35, 16.244], [5.686, 5.83, 25.498], [9.55, 1.394, 21.594], [2.272, 6.975, 21.55], [2.215, 6.672, 18.554], [7.438, 0.252, 23.674], [5.685, 3.016, 25.446], [9.187, 3.012, 25.454], [2.185, 9.641, 23.962], [2.183, 8.268, 25.435], [0.435, 8.229, 23.482], [7.436, 6.974, 25.071], [0.435, 0.256, 23.676], [9.186, 4.384, 23.979], [7.445, 2.975, 23.493], [5.682, 8.27, 25.441], [7.388, 6.518, 20.339], [3.937, 8.229, 23.482], [2.164, 9.51, 21.785], [3.84, 2.763, 21.376], [2.137, 4.172, 21.881], [1.508, 10.434, 17.731], [4.303, 7.441, 18.13], [9.62, 3.008, 17.698], [7.441, 8.224, 23.484], [3.935, 5.502, 23.686], [7.885, 7.448, 15.085], [3.939, 0.255, 23.678], [5.686, 4.39, 23.976], [2.188, 3.015, 25.446], [0.48, 4.108, 19.769], [8.051, 2.118, 15.582], [3.586, 1.403, 19.02], [0.434, 6.976, 25.068], [8.68, 2.513, 11.995], [2.127, 5.518, 20.232], [9.185, 0.569, 25.492], [5.281, 1.423, 20.935], [7.438, 5.501, 23.685], [2.183, 4.388, 23.975], [3.938, 2.977, 23.489], [7.424, 0.197, 19.662], [10.558, 6.563, 20.33], [5.937, 8.769, 18.682], [0.748, 9.021, 19.632], [2.399, 7.598, 14.916], [4.292, 0.445, 13.518], [5.943, 1.605, 15.037], [1.681, 3.618, 17.565], [7.511, 2.186, 21.292], [7.264, 8.557, 16.868], [9.085, 4.382, 14.111], [3.891, 3.152, 17.519], [9.593, 2.277, 14.024], [8.798, 9.984, 16.408], [8.328, 1.262, 17.467], [0.896, 7.289, 13.39], [0.851, 2.78, 15.015], [8.714, 8.258, 18.646], [3.547, 5.723, 14.875], [3.197, 8.646, 16.786], [5.853, 6.762, 14.614], [4.484, 6.803, 20.233], [8.59, 0.318, 13.412], [10.392, 4.803, 15.931], [2.383, 1.436, 14.288], [9.601, 8.898, 14.494], [5.493, 7.345, 16.568], [5.859, 4.564, 14.253], [5.035, 5.408, 18.152], [7.861, 4.864, 12.337]]}, "run_times": ["melt and quench of 2 cells with the learned potential PET-MAD, 64 runs (174 atoms): 2,757 to 5,370 s each on 4 vCPUs (AMD EPYC, Intel Xeon).", "r²SCAN relaxation, 128 runs (174 atoms): 119 to 1,285 s each on 16 vCPUs (AMD EPYC, Intel Xeon).", "HSE06 single point, 3 runs (174 atoms): 583 to 1,109 s each on 16 vCPUs (AMD EPYC, Intel Xeon)."]}